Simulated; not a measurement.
{"material": "amorphous Ti₄₃Zr₃₀Si₂₇", "nominal_atomic_percent": {"Si": 27.0, "Ti": 43.0, "Zr": 30.0}, "how_its_cells_were_made": "The learned potential PET-MAD-S 1.6 cooled 6 melts of about 100 atoms (starting temperature 2300 to 2600 K) at 25 to 28 K/ps, with its pressure corrected to DFT's, to 45% of their starting temperature, and then to 300 K in a few ps. VASP, in r²SCAN at one k-point, without spin, then relaxed each glass's atoms and volume at 0 K. So fast a quench leaves more disorder than a real glass has, and the composition may really crystallise or unmix.", "cells": 6, "density": {"method": "The volume that VASP's r²SCAN gave after the learned potential's quench.", "known_error": "Against 31 measured amorphous metals it was 3% high on average, and its root-mean-square error in a change was 9%.", "g_per_cm3": 5.14}, "resistivity": {"method": "Calculated by the Kubo–Greenwood formula, in r²SCAN without spin, by our plane-wave PAW DFT code, at 500 eV on a shifted 3×3×3 mesh. The formula's delta function is broadened to a half-width of 0.1 eV at 1/e of its height. The cells' conductivities are averaged over the axes and then over the cells. The structure is VASP's relaxed one, with no thermal motion, so the temperature enters only by the Fermi function. Spin–orbit coupling, localisation beyond the cell, and a real sample's impurities, voids and surfaces are left out.", "known_error": "It narrowly missed our bar on 93 measured amorphous metals with under 40% of Mn, Fe and Co. It was about 10% low on average, and the root-mean-square error of the logarithm was 26% (32% among films), against 53% for one constant. By a split made afterwards, the 71 that are based on transition metals give 21% against 28%, with 83% of clearly different pairs in the right order, where our bar is 85%. All ten that measure over 300 µΩ cm came out at 0.4 to 0.7 of that. Only one of the 93 held nitrogen, and none was a boride or phosphide of an early transition metal.", "numerical_tests": "In tests on other cells, a 4×4×4 mesh moved seven resistivities by −2 to +7%. In PBEsol, 200 atoms moved three glasses' by about 1%, and raised a better conductor's by 19%. Our own sum on VASP's matrix elements agreed within 3% in three cells, in r²SCAN and PBEsol.", "cautions": ["Some of these results are doubtful; see the notes after them."], "at_300_k_microohm_cm": 199.0, "its_standard_error_over_the_cells": 2.0, "by_cell_microohm_cm": {"1": 193.0, "2": 196.0, "3": 194.0, "4": 206.0, "5": 203.0, "6": 203.0}, "at_other_broadenings_microohm_cm": {"0.05 eV": 202.0, "0.2 eV": 194.0, "0.4 eV": 188.0}, "notes_on_the_results": {"cautions": ["In cell 4, the program found no broadening at which the conductivity is level at 300 K.", "Among the checked alloys that were calculated at 100 to 200 µΩ cm, one constant did as well as this method (22%), so a small difference from another such alloy may not be real."]}}, "thermal_conductivity": {"method": "The electrons' part is from the same Kubo–Greenwood sums, in r²SCAN without spin, by our plane-wave PAW DFT code. The vibrations' part is by the harmonic theory of Allen and Feldman, in r²SCAN without spin, by our plane-wave PAW DFT code. That relaxed the atoms of cells 1 and 2 again, and found the force constants by perturbation theory, at 500 eV and Γ with the levels smeared by 0.2 eV. They were interpolated to 4×4×4 wavevectors, and the theory's delta function was given a standard deviation of 0.64 to 0.65 meV. The structure is frozen at every temperature. Anharmonicity and the long free paths of sound waves are left out.", "known_error": "It failed our check on 17 totals from laboratories, with a root-mean-square error of the logarithm of 44%, against 42% for a guess from one resistivity for all. Without one paper's three Fe–Sn films, whose values are indirect, those are 27 and 39%. By a split made afterwards, the seven non-magnetic ones, all bulk glasses of Zr or Pd, give 9 and 15%, but are too few to judge by. The electrons' part has the resistivity's error. In five non-magnetic glasses the vibrations' part was 0.4 to 0.8 of what the measured total leaves after the Wiedemann–Franz law. Only room temperature was compared.", "total_at_300_k_w_per_m_k": 4.29, "electrons_part_at_300_k_w_per_m_k": 3.68, "their_lorenz_number_v2_per_k2": 2.44e-08, "vibrations_part_at_300_k_w_per_m_k": 0.61, "total_by_temperature_w_per_m_k": {"100 K": 1.68, "150 K": 2.38, "200 K": 3.03, "250 K": 3.66, "300 K": 4.29, "400 K": 5.54, "500 K": 6.81, "600 K": 8.1}}, "thermopower": {"method": "The same Kubo–Greenwood sums, in r²SCAN without spin, by our plane-wave PAW DFT code.", "known_error": "It isn't converged in the mesh or the broadening, and halving or doubling that flipped its sign in about a third of 270 alloys. In three papers' nine glasses, eight of them based on Ca or Ga, its sign was right, and its root-mean-square error was 4 µV/K, against 6 for guessing zero. It didn't follow their changes with composition.", "at_300_k_microvolt_per_k": 2.0, "its_standard_error_over_the_cells": 1.0, "at_other_broadenings_microvolt_per_k": {"0.05 eV": 1.7, "0.2 eV": 1.5}}, "density_of_states": {"method": "Our sums over the same levels, in r²SCAN without spin, by our plane-wave PAW DFT code, each broadened by exp(−x²/s²) with s = 0.15 eV, and counting both spins.", "known_error": "It wasn't checked against measurements. A measured Sommerfeld coefficient is larger than the bare one, by the electrons' coupling to vibrations and spins.", "at_the_fermi_level_per_ev_and_atom": 0.92, "bare_sommerfeld_coefficient_mj_per_k2_and_mole_of_atoms": 2.2, "by_depth_below_the_fermi_level_per_ev_and_atom": {"0.5 eV": 1.11, "1 eV": 1.08, "1.5 eV": 0.88, "2 eV": 0.65, "2.5 eV": 0.71, "3 eV": 0.58, "3.5 eV": 0.46, "4 eV": 0.43, "4.5 eV": 0.41, "5 eV": 0.12, "5.5 eV": 0.0, "6 eV": 0.0, "6.5 eV": 0.0, "7 eV": 0.04, "7.5 eV": 0.08, "8 eV": 0.41}}, "thermodynamics": {"method": "Our harmonic sums over the modes of cells 1 and 2, in r²SCAN without spin, by our plane-wave PAW DFT code, at constant volume and with no part for electrons or spins.", "known_error": "They weren't checked against measurements. They leave out anharmonicity, expansion, the glass transition and the configurational entropy.", "heat_capacity_j_per_g_k": {"100 K": 0.236, "150 K": 0.321, "200 K": 0.367, "250 K": 0.393, "300 K": 0.408, "400 K": 0.425, "500 K": 0.434, "600 K": 0.438}, "vibrational_entropy_at_300_k_j_per_k_and_mole_of_atoms": 29.0, "zero_point_energy_mev_per_atom": 38.8}, "run_times": ["r²SCAN ground state and Kubo–Greenwood sums in our DFT code, 6 runs (100 atoms): 220 to 268 s each on 16 vCPUs (AMD EPYC).", "r²SCAN relaxation, perturbation theory and Allen–Feldman sums in our DFT code, 2 runs (100 atoms): 643 to 722 s each on 16 vCPUs (AMD EPYC)."]}